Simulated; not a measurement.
{"material": "amorphous SiO₂/largely crystalline HfO₂ with an oxide layer of 50% La and 50% Sm", "family": "dipole layers between amorphous silica and largely crystalline hafnia", "design": {"dopant": "La", "codopant": "Sm", "share": 50}, "added_cations_1e14_per_cm2": {"La": 3.63, "Sm": 3.63}, "method": "Learned potentials made this structure. NEP89 quenched the two films, and PET-MAD relaxed them, and then, with every mass set to 25 u, melted the middle of the stack at 5000 K, held it at 3200 K for 4.5 ps, cooled it to 1400 K in 9 ps and then to 100 K, and relaxed it. r²SCAN in our DFT code at 500 eV (PAW, Γ point, dipole correction) then relaxed it for up to 12 steps, towards 0.12 eV/Å. Atoms tagged 0 stayed where the potentials put them, and those tagged 2 moved as one body. The undoped stacks' and crystalline oxides' values were calculated beforehand in our DFT code, with the same PAW files. A threshold shift is the vacuum step of a blank, which is the same stack with a layer of HfO₂, less this stack's. The learned potential is poor for open 4f shells, so it melted Y in place of Sm, and only the DFT relaxation tells the two apart. There Sm is trivalent, with its 4f electrons held in the core, so their levels are left out of the gap.", "check_against_measurements": "This method missed its check: for six elements, differences between mean shifts were 0.32 V off, where 0.25 was allowed and predicting no change gives 0.44. That supports a large change's direction, and not its size. The other quantities are unchecked. No measured shift was compared for Sm.", "limits": "There is no silicon channel, gate metal or fixed charge, and the layer was put at the interface by hand. The potentials have no explicit long-range electrostatics. PET-MAD's energies favour large dipoles more than r²SCAN's do, so it probably exaggerates differences between layers. The slab's free faces can set its gap. The melt's height is fixed by an assumed volume for each oxide, which the added thickness mostly repeats.", "note": "This is one small glass. Its step scatters from glass to glass by 0.6 to 1.2 V, depending on the layer, so only the mean of many is a prediction. A state's shares are as our DFT code divides it among the atoms, and another division would give other shares.", "caution": "Some of these results are doubtful; see the notes after them.", "zero_of_the_shifts": "The blank only adds HfO₂ to HfO₂, which should shift nothing, yet its vacuum step lies 0.26 ± 0.05 V from that of the stack with no layer, for an unknown cause. So the zero of these shifts is unsure by about that much, and those from the blank were mostly more negative than the measured ones.", "threshold_shift_of_all_cells_V": {"mean": -0.546, "standard_error": 0.072, "cells": 128, "mean_from_the_stack_with_no_layer": -0.282}, "r2SCAN": {"vacuum_step_hafnia_less_silica_eV": -1.622, "slab_gap_eV": 3.93, "highest_filled_state_shares": {"O": 0.94, "Si": 0.05, "Hf": 0.0, "Sm": 0.0, "La": 0.01}, "lowest_empty_state_shares": {"O": 0.4, "Si": 0.0, "Hf": 0.58, "Sm": 0.01, "La": 0.01}, "threshold_shift_V": 0.346, "largest_force_left_eV_per_angstrom": 0.385, "dopants": {"La": {"effective_coordination_number": 4.83, "oxygen_bond_angstrom": 2.409, "share_of_its_oxygens_on_Si": 0.33, "share_of_its_oxygens_on_Hf": 0.61}, "Sm": {"effective_coordination_number": 5.46, "oxygen_bond_angstrom": 2.357, "share_of_its_oxygens_on_Si": 0.32, "share_of_its_oxygens_on_Hf": 0.73}}, "Si_O_Si_bridges": 44, "oxygens_on_one_Si": 9, "O_O_bonds": 0}, "structure_from_the_learned_potentials": {"cell_angstrom": [10.5, 10.5, 30.0], "elements": "O O O O O O Si O Si Si Si O O O O O Si Si Si O O O O O O Si Si Si O O O Si O O O O Si O O O O Si O O O O Si Si O O Si Si O O Si O O O O O Si Si Si Si O O O Si O O O Si O O Hf O O Hf Hf Hf O O O Hf O O O O Hf O O O Hf O O Hf O O O O Hf O Hf O O Hf O O O O O O Hf Hf Hf O Hf Hf O O O Hf Hf O Hf O O O Hf O Hf O O O O O O O O Hf Hf O O Hf O O O Sm La Sm O La O O O O La O O La O O Sm Sm", "tags": "01000110010010111010110110011101111010000110111101110000110000011010101022221112112112212212212122211122122221112211111112221112121121212122221111111111111111111111", "positions_angstrom": [[2.609, 7.785, 8.514], [6.733, 5.24, 11.824], [5.663, 5.964, 8.73], [4.306, 8.141, 6.565], [8.296, 1.01, 6.402], [6.646, 7.647, 12.556], [8.066, 0.452, 11.684], [8.242, 5.737, 7.726], [5.286, 4.387, 8.664], [0.053, 6.453, 11.607], [10.488, 8.053, 6.679], [6.395, 3.799, 7.655], [2.208, 3.676, 10.353], [2.153, 3.563, 5.945], [5.47, 3.694, 10.104], [1.546, 0.595, 10.263], [2.748, 3.585, 11.838], [8.825, 5.439, 6.239], [1.243, 7.193, 9.189], [3.838, 4.085, 8.002], [4.266, 0.846, 10.302], [1.666, 3.977, 13.004], [0.274, 1.742, 6.235], [8.198, 1.839, 12.47], [5.709, 9.253, 14.314], [6.728, 1.001, 6.732], [0.624, 3.317, 6.48], [3.904, 5.738, 15.811], [7.656, 6.975, 10.044], [9.482, 0.247, 10.899], [6.477, 1.127, 8.36], [5.615, 0.341, 9.528], [2.923, 2.007, 12.179], [6.755, 0.148, 10.702], [4.01, 4.636, 12.031], [6.797, 8.0, 7.749], [0.766, 4.112, 9.654], [1.538, 8.068, 6.161], [9.853, 0.628, 8.43], [2.889, 5.972, 6.49], [6.051, 10.086, 6.308], [1.316, 5.299, 13.884], [10.406, 2.659, 10.183], [4.785, 4.361, 5.585], [2.963, 10.004, 12.341], [1.374, 5.627, 9.127], [2.903, 0.673, 11.197], [10.481, 1.061, 9.892], [9.567, 6.902, 5.941], [10.412, 4.975, 10.948], [7.128, 8.764, 13.703], [7.53, 6.636, 11.618], [9.976, 4.324, 5.91], [4.895, 9.647, 8.63], [7.15, 6.618, 8.543], [6.222, 2.207, 5.748], [4.73, 4.381, 15.789], [0.772, 7.595, 10.701], [7.487, 4.775, 5.476], [0.604, 3.731, 8.034], [3.409, 4.463, 6.468], [5.507, 8.925, 7.311], [6.265, 3.812, 6.034], [5.555, 4.118, 11.667], [3.162, 6.377, 17.147], [0.049, 7.833, 8.331], [1.11, 6.558, 12.879], [2.859, 7.511, 6.93], [9.048, 6.74, 12.198], [9.984, 9.557, 6.33], [7.996, 9.826, 12.878], [9.77, 0.587, 6.823], [8.782, 3.557, 22.51], [1.79, 8.808, 22.517], [7.033, 10.221, 22.995], [3.533, 1.162, 24.524], [10.422, 4.266, 20.483], [2.463, 0.608, 14.76], [1.913, 3.317, 20.325], [5.284, 2.309, 24.098], [8.733, 9.442, 18.755], [5.264, 4.958, 18.946], [3.538, 8.853, 24.475], [8.847, 8.743, 16.782], [5.349, 10.198, 18.694], [1.786, 6.086, 22.707], [7.036, 6.412, 24.519], [5.142, 7.51, 18.658], [7.034, 4.971, 22.994], [1.785, 3.558, 22.512], [8.261, 4.646, 18.567], [5.288, 3.555, 22.511], [3.534, 10.221, 22.998], [3.591, 7.509, 20.647], [8.784, 8.806, 22.513], [6.949, 6.208, 19.116], [0.036, 6.412, 24.521], [5.283, 0.834, 22.709], [7.035, 1.163, 24.52], [2.308, 9.363, 18.53], [0.08, 5.582, 18.712], [2.007, 4.635, 18.873], [8.784, 2.309, 24.095], [3.536, 3.604, 24.469], [3.501, 10.051, 20.829], [1.787, 7.557, 24.099], [1.785, 0.836, 22.709], [0.034, 1.164, 24.522], [3.536, 6.41, 24.52], [0.696, 1.608, 14.58], [6.856, 7.554, 20.59], [3.53, 4.782, 20.907], [0.035, 10.222, 22.998], [3.535, 4.971, 22.993], [8.76, 8.514, 20.493], [10.159, 7.023, 17.077], [5.269, 3.579, 20.429], [3.493, 6.104, 19.184], [7.059, 4.723, 20.866], [4.273, 1.181, 14.784], [3.755, 2.364, 20.065], [5.286, 7.558, 24.095], [1.785, 2.308, 24.097], [0.034, 8.854, 24.473], [5.203, 8.81, 20.304], [7.306, 10.203, 16.885], [6.682, 2.252, 19.891], [8.785, 0.833, 22.707], [1.902, 8.716, 20.387], [5.283, 8.806, 22.51], [7.329, 0.462, 18.87], [7.107, 10.05, 20.75], [5.286, 6.083, 22.705], [2.339, 1.065, 16.69], [7.032, 8.854, 24.47], [1.454, 7.053, 19.252], [7.035, 3.605, 24.471], [8.906, 1.806, 18.878], [0.032, 3.605, 24.468], [0.034, 4.973, 22.994], [8.785, 7.558, 24.098], [8.786, 6.085, 22.707], [0.062, 9.494, 20.861], [8.52, 3.385, 20.093], [1.331, 1.813, 19.229], [4.808, 6.992, 15.283], [10.421, 4.218, 17.254], [5.723, 8.55, 16.616], [0.141, 1.827, 17.063], [9.815, 2.829, 13.463], [5.799, 2.952, 12.687], [3.796, 8.112, 13.378], [9.143, 6.75, 19.718], [8.395, 3.112, 15.166], [10.387, 4.897, 14.463], [2.625, 9.077, 15.083], [5.981, 2.524, 14.789], [7.381, 7.165, 17.362], [10.482, 9.733, 16.48], [8.686, 5.18, 16.029], [7.98, 8.166, 14.971], [2.572, 5.792, 14.773], [1.565, 8.222, 16.869], [3.255, 0.776, 18.652]]}, "structure_after_r2SCAN": {"cell_angstrom": [10.5, 10.5, 30.0], "elements": "O O O O O O Si O Si Si Si O O O O O Si Si Si O O O O O O Si Si Si O O O Si O O O O Si O O O O Si O O O O Si Si O O Si Si O O Si O O O O O Si Si Si Si O O O Si O O O Si O O Hf O O Hf Hf Hf O O O Hf O O O O Hf O O O Hf O O Hf O O O O Hf O Hf O O Hf O O O O O O Hf Hf Hf O Hf Hf O O O Hf Hf O Hf O O O Hf O Hf O O O O O O O O Hf Hf O O Hf O O O Sm La Sm O La O O O O La O O La O O Sm Sm", "tags": "01000110010010111010110110011101111010000110111101110000110000011010101022221112112112212212212122211122122221112211111112221112121121212122221111111111111111111111", "positions_angstrom": [[2.609, 7.785, 8.514], [6.85, 5.073, 11.802], [5.663, 5.964, 8.73], [4.306, 8.141, 6.565], [8.296, 1.01, 6.402], [6.431, 7.512, 12.297], [8.031, 0.221, 11.586], [8.242, 5.737, 7.726], [5.286, 4.387, 8.664], [0.005, 6.458, 11.605], [10.488, 8.053, 6.679], [6.395, 3.799, 7.655], [2.215, 3.646, 10.28], [2.153, 3.563, 5.945], [5.474, 3.676, 10.097], [1.565, 0.689, 10.154], [2.78, 3.617, 11.76], [8.825, 5.439, 6.239], [1.24, 7.197, 9.187], [3.838, 4.085, 8.002], [4.29, 0.952, 10.188], [1.61, 3.951, 12.814], [0.274, 1.742, 6.235], [7.89, 1.499, 12.514], [5.606, 9.44, 13.836], [6.728, 1.001, 6.732], [0.624, 3.317, 6.48], [3.915, 5.606, 15.465], [7.718, 6.915, 10.009], [9.506, 0.34, 10.913], [6.477, 1.127, 8.36], [5.615, 0.332, 9.486], [3.025, 2.044, 12.115], [6.735, -0.044, 10.606], [4.024, 4.687, 11.949], [6.797, 8.0, 7.749], [0.771, 4.141, 9.636], [1.538, 8.068, 6.161], [9.853, 0.628, 8.43], [2.889, 5.972, 6.49], [6.051, 10.086, 6.308], [1.169, 5.156, 13.799], [10.367, 2.692, 10.213], [4.785, 4.361, 5.585], [2.967, 10.081, 12.162], [1.392, 5.636, 9.112], [2.931, 0.77, 11.062], [10.486, 1.103, 9.856], [9.567, 6.902, 5.941], [10.38, 4.996, 10.896], [6.945, 8.645, 13.393], [7.503, 6.531, 11.552], [9.976, 4.324, 5.91], [4.895, 9.647, 8.63], [7.15, 6.618, 8.543], [6.222, 2.207, 5.748], [4.845, 4.338, 15.524], [0.778, 7.59, 10.708], [7.487, 4.775, 5.476], [0.604, 3.731, 8.034], [3.409, 4.463, 6.468], [5.507, 8.925, 7.311], [6.265, 3.812, 6.034], [5.56, 4.061, 11.68], [3.338, 6.47, 16.777], [0.049, 7.833, 8.331], [1.058, 6.511, 12.88], [2.859, 7.511, 6.93], [8.993, 6.721, 12.181], [9.984, 9.557, 6.33], [8.084, 9.455, 12.588], [9.77, 0.587, 6.823], [8.582, 3.391, 22.087], [1.589, 8.642, 22.094], [6.832, 10.055, 22.572], [3.332, 0.996, 24.101], [10.225, 4.134, 20.042], [2.438, 0.552, 14.364], [1.714, 3.194, 19.819], [5.084, 2.143, 23.675], [8.482, 9.302, 18.331], [5.06, 4.852, 18.58], [3.338, 8.687, 24.052], [8.569, 8.538, 16.421], [5.188, 10.048, 18.271], [1.585, 5.92, 22.284], [6.835, 6.246, 24.096], [5.021, 7.402, 18.4], [6.834, 4.805, 22.57], [1.585, 3.392, 22.089], [8.028, 4.527, 18.145], [5.087, 3.389, 22.088], [3.333, 10.055, 22.575], [3.353, 7.418, 20.252], [8.584, 8.64, 22.09], [6.733, 6.092, 18.792], [-0.165, 6.246, 24.098], [5.082, 0.668, 22.286], [6.834, 0.997, 24.096], [2.26, 9.336, 18.081], [-0.108, 5.496, 18.262], [1.822, 4.597, 18.42], [8.583, 2.143, 23.672], [3.335, 3.438, 24.046], [3.335, 9.942, 20.454], [1.586, 7.391, 23.676], [1.584, 0.67, 22.286], [-0.167, 0.998, 24.099], [3.336, 6.244, 24.097], [0.693, 1.486, 13.904], [6.704, 7.445, 20.262], [3.319, 4.645, 20.492], [-0.166, 10.056, 22.574], [3.334, 4.805, 22.57], [8.577, 8.383, 20.078], [9.891, 6.849, 16.661], [5.05, 3.442, 20.01], [3.311, 6.026, 18.796], [6.867, 4.577, 20.456], [4.122, 1.055, 15.318], [3.557, 2.278, 19.5], [5.085, 7.392, 23.672], [1.584, 2.142, 23.674], [-0.167, 8.688, 24.05], [5.016, 8.728, 19.933], [7.101, 10.183, 16.432], [6.469, 2.136, 19.42], [8.584, 0.667, 22.284], [1.752, 8.692, 19.919], [5.082, 8.64, 22.087], [7.11, 0.346, 18.466], [6.914, 9.943, 20.348], [5.085, 5.917, 22.282], [1.701, 0.675, 16.148], [6.832, 8.688, 24.046], [1.274, 7.04, 18.723], [6.834, 3.439, 24.048], [8.706, 1.675, 18.46], [-0.169, 3.439, 24.045], [-0.166, 4.807, 22.571], [8.585, 7.392, 23.675], [8.585, 5.919, 22.284], [-0.127, 9.395, 20.428], [8.325, 3.265, 19.647], [1.17, 1.779, 18.625], [4.637, 6.874, 14.667], [10.177, 4.082, 16.873], [5.38, 8.436, 16.292], [-0.296, 1.691, 16.522], [9.747, 2.736, 12.931], [5.697, 2.905, 12.722], [3.674, 7.989, 12.913], [8.966, 6.625, 19.324], [8.353, 2.756, 14.948], [10.173, 4.739, 14.161], [2.631, 9.013, 14.654], [6.212, 1.653, 14.474], [7.125, 7.004, 17.01], [10.138, 9.521, 15.952], [8.338, 4.943, 15.698], [7.586, 7.953, 14.698], [2.378, 5.454, 14.78], [1.368, 8.182, 16.409], [3.179, 0.836, 17.799]]}, "notes_on_the_results": {"known_limit": "Where our DFT code holds a lanthanide's 4f shell in the core, it uses pslibrary's PAW files with an added f projector. That projector was set by agreement with VASP, so a repeat in VASP isn't wholly independent. "}, "run_times": ["melt and quench of 2 cells with the learned potential PET-MAD, 64 runs (164 atoms): 2,513 to 6,662 s each on 4 vCPUs (AMD EPYC, Intel Xeon).", "r²SCAN relaxation in our DFT code, 128 runs (164 atoms): 166 to 1,082 s each on 16 vCPUs (AMD EPYC, Intel Xeon).", "HSE06 single point in our DFT code, 4 runs (164 atoms): 564 to 1,004 s each on 16 vCPUs (AMD EPYC, Intel Xeon)."]}